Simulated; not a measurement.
{"formula": "Cs2RbPaS4", "space_group": "P2/m", "property": "orbital make-up of the electronic states", "method": {"name": "r²SCAN+rVV10, with Löwdin's projections of the states", "program": "our DFT code", "known_error": "In our tests on 61 crystals, our DFT code and VASP agreed within 0.05 eV on a centre and 1 point on a share nine times in ten, but another choice of orbitals often changes a share by 10 to 60% of itself, and typically moves a centre by 0.1 eV, or by 0.3 for an early metal's d and 0.7 for a metal's p."}, "notes": ["Our DFT code projects the states on free atoms' orbitals, made orthogonal by Löwdin's method, and our own script averages over energy, so counts and shares are approximate.", "A shell's centre is the mean energy of the middle 80% of its filled states, over all its element's atoms, and its marks are the means around their 10% and 90% points. Its count includes its share of the bonds, so a formally empty shell has one too.", "Energies are from the valence-band top, and states are counted down to −12 eV, or −17 for Cs 5p, Rb 4p, Pa 6d and S 3p. A shell may have gaps between its marks, so its centre is a mean and needn't be a level. Weight in a distant band can pull a mark far out, and the centre too.", "In reality the 5f states of Pa are much changed by spin–orbit coupling and by correlation, which are left out, so their figures are only a rough guide.", "The shares of the highest filled and the lowest empty state are means over any states that are degenerate with them. Those within 0.3 eV can differ, since a flatter band nearby can outweigh that state.", "The rest of the states lies in shells that aren't named, such as most elements' outer s, or in no orbital, as between the atoms. Most metals' empty p shells aren't projected on, so their neighbours' counts and shares take in part of that weight.", "The empty d shell of Cs isn't projected on, so the other atoms' shares take in part of that weight.", "The d shell of Pa is wide enough to take in part of the neighbours' states, so its weight in the filled states can be too high.", "These states are calculated without spin–orbit coupling, which would split Cs 5p and Rb 4p.", "The remaining notes are on the crystal's structure and ground state.", "Few compounds of Pa have been made, so a missing competing phase is likelier than usual.", "The gap in r²SCAN+rVV10 is typically 20 to 30% too narrow, by our tests.", "With spin–orbit coupling a gap in r²SCAN+rVV10 is usually too narrow, so it needn't be nearer the real one than the gap without."], "values": {"filled_shells": {"Cs 5p": {"electrons_per_atom": 6.0, "centre_eV": -8.27, "lower_mark_eV": -9.2, "upper_mark_eV": -7.3}, "Rb 4p": {"electrons_per_atom": 6.0, "centre_eV": -9.69, "lower_mark_eV": -10.3, "upper_mark_eV": -9.4}, "Pa 6d": {"electrons_per_atom": 2.7, "centre_eV": null, "lower_mark_eV": null, "upper_mark_eV": -1.3}, "Pa 5f": {"electrons_per_atom": 1.7, "centre_eV": -0.96, "lower_mark_eV": -2.8, "upper_mark_eV": -0.5}, "S 3p": {"electrons_per_atom": 4.8, "centre_eV": -1.37, "lower_mark_eV": -2.6, "upper_mark_eV": -0.4}}, "shares_within_0.3_eV_of_the_valence_band_top_percent": {"S 3p": 93, "Pa 5f": 2, "Pa 6d": 1, "the rest": 4}, "shares_within_0.3_eV_of_the_conduction_band_bottom_percent": {"Pa 5f": 94, "S 3p": 2, "Pa 6d": 2, "the rest": 2}, "shares_of_the_highest_filled_state_percent": {"S 3p": 97, "the rest": 3}, "shares_of_the_lowest_empty_state_percent": {"Pa 5f": 95, "S 3p": 1, "the rest": 3}}, "structure": {"cell": {"a": 7.929, "b": 4.242, "c": 8.303, "beta": 107.86}, "sites": [["Cs", "1a", 0, 0, 0], ["Cs", "1e", 0.5, 0.5, 0], ["Rb", "1f", 0, 0.5, 0.5], ["Pa", "1g", 0.5, 0, 0.5], ["S", "2m", 0.2995, 0, 0.6874], ["S", "2n", 0.31, 0.5, 0.3161]], "relaxed_in": "r²SCAN+rVV10", "starting_structure": "a calculated one from the Alexandria database"}, "ground_state": {"method": "r²SCAN+rVV10", "program": "our DFT code", "energy_above_hull_meV_per_atom": 0, "magnetic_order": "none"}, "notes_on_the_results": {"notes": ["Part of Pa 6d lies far down, among the s bands, which pull its lower mark down to −11.5 eV, and can pull its centre too, which comes out at −3.72 eV, so neither is given as a value.", "The highest energy at which Cs 5p holds most of the states is −7.18 eV, and the next band begins 4.10 eV above that. The highest energy at which Rb 4p holds most of the states is −9.38 eV, with no empty range between that and the next filled states."]}, "run_times": {"this_property": ["Our DFT code, r²SCAN+rVV10 single point with density of states (8 atoms, 96 k-points, 728-point k-mesh for the density of states): 29 s on 16 vCPUs (Intel Xeon)."]}}